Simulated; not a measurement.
{"formula": "SmAu3Al7", "space_group": "R-3c", "property": "surface energy and work function", "of": {"face": "(1 0 -1 1)", "terminations": ["Al, with AuAl at 0.65 Å and Sm at 1.12 Å beneath it as cut", "Al, with AuAl at 0.68 Å and Al at 1.23 Å beneath it as cut"]}, "method": {"name": "r²SCAN on a slab", "program": "our DFT code", "known_error": "In our r²SCAN tests, work functions were 0.2 eV too low on average and up to 0.7 (37 faces of 16 crystals), and five elements' mean surface energies within 21% of measurement; compounds' are untested."}, "notes": ["The surface stress is rough: in our test on one face of a metal, it went from 0.8 to 1.9 N/m with the mesh and the thickness.", "The cut isn't flat, but goes round some atoms.", "The cut breaks 15.1 Al–Al (2.80 to 2.89 Å), 11.7 Au–Al (2.61 to 2.66 Å), 10.0 Sm–Al (3.30 to 3.38 Å) and 5.0 Sm–Au (3.25 Å) bonds per nm², for the two new faces together.", "The slab's two sides differ, so its energy and stress are their means, and any pair of numbers is in the order of the terminations.", "The slab is bare and stoichiometric. A learned potential (PET-OMat) chose its cut and starting positions, from which r²SCAN relaxed it, with its middle held. A reconstruction may have been missed, and no other thickness was tried.", "The values leave out spin–orbit coupling.", "The remaining notes are on the crystal's structure and ground state.", "Sm is calculated as trivalent, with its 4f electrons held in the core, so their moment and levels are left out. Its PAW file is pslibrary's, regenerated with an added f projector that was set by agreement with VASP.", "The ground state's values with spin–orbit coupling are our DFT code's without it, plus the changes that VASP finds in r²SCAN, since our DFT code can't add it with our PAW files that hold 4f electrons in the core."], "caution": "Some of these results are doubtful; see the notes after them.", "values": {"mean_surface_energy_J_per_m2": 1.34, "work_function_eV": [4.11, 4.28], "mean_tensile_surface_stress_averaged_over_directions_N_per_m": 0.3, "outer_atoms_move_out_from_slab_middle_A": [{"Al": -0.85}, {"Al": -0.27}]}, "structure": {"cell": {"a": 8.086, "c": 21.027}, "sites": [["Sm", "6b", 0, 0, 0], ["Au", "18e", 0.3235, 0, 0.25], ["Al", "6a", 0, 0, 0.25], ["Al", "36f", 0.01, 0.2045, 0.1371]], "relaxed_in": "r²SCAN", "starting_structure": "a measured one from the Crystallography Open Database", "slab": {"atoms": 44, "thickness_A": 13.3, "surface_cell": {"a": 8.09, "b": 8.42, "gamma": 118.7}}}, "ground_state": {"method": "r²SCAN", "program": "our DFT code", "energy_above_hull_meV_per_atom": 5, "magnetic_order_without_4f_moments": "none"}, "notes_on_the_results": {"notes": ["Relaxing forms new Au–Al bonds of 2.76 Å in place of severed ones.", "It moves Al atoms by up to 1.1 Å, so the values are of a face that has rearranged, and may no longer end as it was cut.", "Another cut of this face gives 1.38 J/m², as the mean of its two sides."]}, "run_times": {"this_property": ["The learned potential PET-OMat, first guess at the structure, which DFT may not use (22 atoms): 10 s on 4 vCPUs (AMD EPYC).", "The learned potential PET-OMat, screening and relaxations of candidate slabs, 4 runs (at most 112 atoms): from 1.7 min (1 face) to 5.7 min (14 faces) on 16 vCPUs, summing to 11 min.", "Our DFT code, r²SCAN relaxation in a fixed cell, 6 runs (cell with vacuum): from 82 s (44 atoms, 25 k-points, 9 steps) to 18 min (88 atoms, 15 k-points, 11 steps) on 16 vCPUs, summing to 32 min.", "Our DFT code, r²SCAN single point, 11 runs: from 42 s (44 atoms, 49 k-points, cell with vacuum) to 6.8 min (88 atoms, 28 k-points, cell with vacuum) on 16 vCPUs, summing to 31 min.", "Together these used 20 vCPU-hours.", "These runs were for 6 cuts of its faces together."]}}